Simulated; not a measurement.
{"formula": "Y3Al5O12", "space_group": "Ia-3d", "property": "point defect", "of": {"defect": "Ta on Y's site"}, "method": {"name": "r²SCAN supercell at one k-point, searched from several starting structures in PBEsol, corrected for its size, and set against HSE06's band edges, with the energies of the states that are stable or nearly so from a larger supercell of 160 atoms", "program": "VASP 6.6.1, with our DFT code for the band edges and the permittivity, and pydefect 0.10.1 for the correction", "known_error": "Twenty-nine levels of Ti to Cu, nearly all in tetrahedral semiconductors, were 0.2 eV from measured ones on average, but both in gaps of over 3.5 eV were 0.8 too high; formation energies were 0.5 eV off for Schottky and Frenkel pairs, nearly all in halides, and a like calculation of neutral oxygen vacancies was 0.8 eV off; those tests had no larger supercell and no 4d or 5d guest."}, "notes": ["Where Ta has a partly filled d or f shell, its levels are less sure, since r²SCAN misplaces such a shell.", "Spin–orbit coupling is left out, though it is strong in the 5d shell of Ta, so any level or spin that involves that shell is less sure.", "The remaining notes are on the crystal's structure and ground state.", "The gap in r²SCAN is typically 20 to 30% too narrow, by our tests."], "caution": "Some of these results are doubtful; see the notes after them.", "structure": {"cell": {"a": 12.01}, "sites": [["Y", "24c", 0.125, 0, 0.25], ["Al", "16a", 0, 0, 0], ["Al", "24d", 0.375, 0, 0.25], ["O", "96h", 0.0307, 0.0504, 0.6489]], "relaxed_in": "r²SCAN", "starting_structure": "a measured one from the Crystallography Open Database"}, "values": {"host_band_gap_eV": 6.25, "stable_charges": [2, 1, 0, -1], "transition_levels": [{"charges": "+2/+1", "above_valence_band_eV": 3.56, "below_conduction_band_eV": 2.69}, {"charges": "+1/0", "above_valence_band_eV": 4.99, "below_conduction_band_eV": 1.26}, {"charges": "0/-1", "above_valence_band_eV": 6.08, "below_conduction_band_eV": 0.17}], "formation_energy_with_fermi_level_at_valence_band_top_eV": {"+2": -6.15, "+1": -2.59, "0": 2.4, "-1": 8.49, "-2": 15.65}, "formation_energy_with_fermi_level_in_mid_gap_eV": 0.1, "growth_for_these_energies": {"favours_the_defect": "most", "chemical_potentials_from_elements_at_0_K_eV": {"Ta": 0.0, "Y": -3.27}, "in_equilibrium_with": ["elemental Ta", "solid Al₂O₃ from the Materials Project", "solid YTaO₄ from the Materials Project"]}, "unpaired_electrons": {"+2": 0, "+1": 1, "0": 2, "-1": 1}, "capture_of_a_carrier": {"charge_before": 1, "captures": "hole", "zero_phonon_line_eV": 3.56, "relaxation_energy_eV": 0.9, "mean_phonon_energy_meV": 78, "huang_rhys_factor": 11.6, "classical_barrier_to_nonradiative_capture_eV": 1.96, "emission_peak_if_radiative_eV": 2.66, "emission_width_at_300_K_eV": 0.66}}, "ground_state": {"method": "r²SCAN", "program": "our DFT code", "energy_above_hull_meV_per_atom": 0, "magnetic_order": "none"}, "notes_on_the_results": {"notes": ["Charges from +2 to −2 were calculated, in a supercell of 80 atoms whose images lie 10.4 Å apart. There, at one mean-value k-point, away from Γ, VASP relaxed 21 defect structures with PBEsol, and then, with r²SCAN, the best at each charge that the defect held. A relaxation stops, often at its first step in the second functional, once it is predicted to gain under 4 meV more in the first or 8 meV in the second, and that gain is counted. One that runs out of steps may have up to 50 meV left. The size correction (after Kumagai and Oba) uses a static permittivity of 11.1.", "Aligned by the mean electrostatic potential, HSE06's valence-band top lies 0.84 eV below r²SCAN's, and its conduction-band bottom 0.31 eV above r²SCAN's, whose gap is 5.11 eV with the supercell's settings. Unless it is said below, a deep level stays put while those edges move, so its depth changes by that edge's shift.", "With r²SCAN, VASP also relaxed the states that are stable or nearly so in a larger supercell, of 160 atoms whose images lie 12.0 Å apart, and corrected them likewise. That changed their energies by −0.05 eV at +2, −0.04 eV at +1, −0.02 eV at 0 and −0.05 eV at −1. The results include those changes, while the structures, the relaxation that follows a capture and any other state's energy are the first cell's. Counting from the valence-band top, the first cell alone gave (+2/+1) at 3.55 eV; (+1/0) at 4.97 eV; (0/−1) at 6.11 eV.", "At a charge of +2, it has 8 O at 2.10 to 2.27 Å, where Y had 8 O at 2.31 to 2.44 Å. At a charge of +1, with one unpaired electron and 92% of the atoms' spin on one Ta, it has 8 O at 2.17 to 2.32 Å, where Y had 8 O at 2.31 to 2.44 Å. At a charge of 0, with two unpaired electrons and 90% of the atoms' spin on one Ta, it has 8 O at 2.26 to 2.39 Å, where Y had 8 O at 2.31 to 2.44 Å. At a charge of −1, with one unpaired electron and 84% of the atoms' spin on one Ta, it has 8 O at 2.24 to 2.58 Å, where Y had 8 O at 2.31 to 2.44 Å.", "At a charge of +1 the defect can capture a hole from the valence-band top, which frees 3.56 eV. The atoms then move, by 1.3 amu^½ Å in mass-weighted distance, and give 0.90 eV to phonons, so the emission peaks at 2.66 eV. Of that relaxation, 0.41 eV is the correction for the cell's size, mostly for the ions' polarisation beyond it. The motion and its forces are only those within the cell. By the forces that set off that motion, the phonons' mean energy is 78 meV, and so the Huang–Rhys factor is 12. That makes the band 0.62 eV wide at half its height in the cold, and 0.66 eV at 300 K. The two states' parabolas cross 2.0 eV up, which is the classical barrier to capture without light. Any error in HSE06's gap passes into these energies. Stiff modes rule the phonons' mean energy, so the Huang–Rhys factor is a lower bound. This isn't the light of a transition within Ta's own d or f shells, which wasn't calculated. The hole is taken from its band's edge, though by this method it first traps itself in this crystal, by 0.69 eV, which would lower the zero-phonon line by as much. In our tests in GaN, this method's emission peaks were 0.15 to 0.9 eV too low.", "O₂ is taken as no richer than at 1000 K and 1 bar, and all else is at 0 K. With the Fermi level less than 3.08 eV above the valence-band top its energy is below zero, so it would form until it had pushed the Fermi level back.", "At a charge of −2, where it isn't stable, the last carriers may be the band's own, which only so small a cell holds near the defect. The level (0/−1) lies inside r²SCAN's own conduction band, and would leave the gap if it moved with that edge to HSE06's. By this method, the last electron at a charge of −1 is bound hardly more deeply, if at all, than one that traps itself in the perfect crystal, which gains perhaps 0.25 eV with its self-interaction avoided. So it may belong or pass to the host, and that charge may not be stable. Each charge's spin was chosen at a k-point that splits degenerate levels, and in PBEsol unless another came close there, so a higher one may be the true one. Only the nearest neighbours are listed, so longer bonds may be left out. HSE06 often makes so wide a gap too narrow, by a few tenths of an eV or, in the widest, by over 2 eV, so levels may lie further from one edge or both than is given, and one just inside the true gap may be missed. The edges' error also passes into the formation energies of charged states, and of those with a shallow or localised carrier.", "The functionals r²SCAN, HSE06 and DD-RSH-CAM agree that this defect can turn positive (a donor level) or negative (an acceptor level), and that it is stable at a charge of +2, +1, 0 and −1. A level counts here however deep it is, and needn't dope the crystal. Of the levels that can be compared, (+1/0) differs most: r²SCAN, HSE06 and DD-RSH-CAM put it 80%, 79% and 73% of the way up their gaps, and differ by 7% of the gap. These results aren't independent: each hybrid starts from r²SCAN's structures and spins and tries no other charge, and r²SCAN takes HSE06's band edges.", "Across a series of dopants on Y's site in this crystal, r²SCAN, HSE06 and DD-RSH-CAM agree on the trend of the levels that all three give as values. Among 6 dopants, 28 pairs of those levels have the same charges and lie at least 5% of the gap apart in some functional, and all three put 28 of these pairs in the same order. That leaves out any level that one of them doesn't settle, on which they may agree less. On whether a dopant can turn positive, negative, both or neither anywhere in the gap, they agree for 5 of the 6 whose stable charges all three give."]}, "run_times": {"this_property": ["Our DFT code, r²SCAN single point (80 atoms, 3×3×3 k-mesh): 9 s on 16 vCPUs (AMD EPYC).", "Our DFT code, HSE06 single point with band energies (80 atoms, 2×2×2 k-mesh, bands at 1 k-point): 2.5 min on 32 vCPUs (AMD EPYC).", "Our DFT code, r²SCAN single point with band energies (80 atoms, 3×3×3 k-mesh, bands at 4 k-points): 14 s on 16 vCPUs (AMD EPYC).", "Our DFT code, r²SCAN DFPT Γ-point phonons, permittivity and Born charges with their ground state (80 atoms, 3×3×3 k-mesh, further k-points of its own for the field's response): 4.8 min on 16 vCPUs (AMD EPYC).", "pydefect, finite-size charge corrections, 23 runs: 1 to 3 s each on 4 vCPUs (AMD EPYC), summing to 57 s.", "Its runs, timed or not, include those on the perfect crystal, and any on an element, but not those behind its hull of competing phases."]}}